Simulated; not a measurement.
{"formula": "NbV6Mo5", "space_group": "Cmmm", "property": "Bader charges", "method": {"name": "r²SCAN, with Bader's analysis of the density", "program": "our DFT code", "known_error": "In our tests on over 100 crystals, our DFT code's and VASP's mean charges of an element differed by 0.01 e in the median, and by about 0.3 e at most, in perchlorates, where our DFT code's match a calculation with all the electrons."}, "notes": ["Sites are numbered by element in the order of the structure's list, and are given only where an element's atoms differ by 0.05 e or more.", "A Bader charge is not an oxidation state: in a salt it's usually smaller, and in an alloy it also counts how the atoms share the space.", "Our own script averages the atoms' charges, and gives any maximum of the density on a bond between two like atoms of a non-metal or metalloid to those atoms.", "Electrons between the atoms, as in an electride, count as an atom's unless the density has a maximum there."], "structure": {"cell": {"a": 4.347, "b": 13.021, "c": 6.144}, "sites": [["Nb", "2a", 0, 0, 0], ["V", "4l", 0, 0.5, 0.2541], ["V", "8n", 0, 0.1691, 0.2529], ["Mo", "2d", 0, 0, 0.5], ["Mo", "4i", 0, 0.3333, 0], ["Mo", "4j", 0, 0.3331, 0.5]], "relaxed_in": "r²SCAN", "starting_structure": "a calculated one from the Alexandria database"}, "values": {"mean_charges_e": {"Nb": 0.11, "V": 0.57, "Mo": -0.7}, "charges_of_unlike_sites_e": {"V1": 0.53, "V2": 0.59, "Mo1": -0.74, "Mo2": -0.76, "Mo3": -0.63}, "mean_basin_volumes_Å3": {"Nb": 16.3, "V": 11.1, "Mo": 18.2}}, "ground_state": {"method": "r²SCAN", "program": "our DFT code", "energy_above_hull_meV_per_atom": 28, "magnetic_order": "none"}, "run_times": {"this_property": ["Our DFT code, r²SCAN single point with Bader charges (12 atoms, 540 k-points): 16 s on 16 vCPUs (AMD EPYC)."]}}